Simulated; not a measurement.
{"formula": "MgPd9Ga2", "space_group": "P4/mmm", "property": "orbital make-up of the electronic states", "method": {"name": "r²SCAN, with Löwdin's projections of the states", "program": "our DFT code", "known_error": "In our tests on 61 crystals, our DFT code and VASP agreed within 0.05 eV on a centre and 1 point on a share nine times in ten, but another choice of orbitals often changes a share by 10 to 60% of itself, and typically moves a centre by 0.1 eV, or by 0.3 for an early metal's d and 0.7 for a metal's p."}, "notes": ["Our DFT code projects the states on free atoms' orbitals, made orthogonal by Löwdin's method, and our own script averages over energy, so counts and shares are approximate.", "A shell's centre is the mean energy of the middle 80% of its filled states, over all its element's atoms, and its marks are the means around their 10% and 90% points. Its count includes its share of the bonds, so a formally empty shell has one too.", "Energies are from the Fermi level, and states are counted down to −12 eV, or −17 for Ga 4s and Ga 4p. A shell may have gaps between its marks, so its centre is a mean and needn't be a level. Weight in a distant band can pull a mark far out, and the centre too.", "Densities of states are of both spins, and are converged to about 5%, except beside narrow peaks and in dips. Those at the Fermi level are averaged over about 0.1 eV, so beside a steep edge they take in its tail.", "The rest of the states lies in shells that aren't named, such as most elements' outer s, or in no orbital, as between the atoms. Most metals' empty p shells aren't projected on, so their neighbours' counts and shares take in part of that weight."], "structure": {"cell": {"a": 3.909, "c": 11.646}, "sites": [["Mg", "1a", 0, 0, 0], ["Pd", "1c", 0.5, 0.5, 0], ["Pd", "2e", 0, 0.5, 0.5], ["Pd", "2h", 0.5, 0.5, 0.3354], ["Pd", "4i", 0, 0.5, 0.1718], ["Ga", "2g", 0, 0, 0.335]], "relaxed_in": "r²SCAN", "starting_structure": "a calculated one from the Alexandria database"}, "values": {"filled_shells": {"Pd 4d": {"electrons_per_atom": 9.3, "centre_eV": -2.65, "lower_mark_eV": -4.5, "upper_mark_eV": -0.8}, "Ga 4s": {"electrons_per_atom": 1.2, "centre_eV": -6.42, "lower_mark_eV": -8.3, "upper_mark_eV": -0.5}, "Ga 4p": {"electrons_per_atom": 2.0, "centre_eV": -3.84, "lower_mark_eV": -5.7, "upper_mark_eV": -1.2}}, "states_at_the_fermi_level_per_eV_per_atom": 0.89, "mean_states_per_eV_per_atom_in_ranges_from_the_fermi_level": {"−1.5 to 0 eV": 1.3, "−0.3 to 0 eV": 1.12, "0 to 0.3 eV": 0.61, "0 to 1.5 eV": 0.27}, "shares_at_the_fermi_level_percent": {"Pd 4d": 80, "Ga 4s": 4, "Ga 4p": 3, "the rest": 13}, "states_at_the_fermi_level_per_eV_per_atom_of_its_element": {"Pd 4d": 0.95, "Ga 4s": 0.23, "Ga 4p": 0.15}}, "ground_state": {"method": "r²SCAN", "program": "our DFT code", "energy_above_hull_meV_per_atom": 47, "magnetic_order": "none"}, "notes_on_the_results": {"notes": ["Within 1.5 eV of the Fermi level the density of states, per eV and atom and averaged over about 0.1 eV, is highest (2.45) at the lower end of that range. Within 1.5 eV of the Fermi level it is lowest (0.13) at +0.85 eV."]}, "run_times": {"this_property": ["Our DFT code, r²SCAN single point with density of states (12 atoms, 243 k-points, 1,734-point k-mesh for the density of states): 23 s on 16 vCPUs (Intel Xeon)."]}}